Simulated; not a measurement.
{"formula": "AgTiO(AsO4)", "space_group": "C2/c", "property": "band gap", "method": {"name": "HSE06, without phonons or spin–orbit coupling, but for the values that name the coupling", "program": "dft", "known_error": "In our tests on 25 oxides of early transition metals to which it gave 2 to 4 eV, HSE06 missed the measured gap, mostly an edge of absorption, by 0.4 eV on average, and was usually too wide."}, "structure": {"cell": {"a": 6.789, "b": 8.902, "c": 7.179, "beta": 114.47}, "sites": [["Ag", "4e", 0, 0.3252, 0.25], ["Ti", "4a", 0, 0, 0], ["As", "4e", 0, 0.6833, 0.25], ["O", "4e", 0, 0.0583, 0.25], ["O", "8f", 0.0988, 0.2092, 0.6133], ["O", "8f", 0.1924, 0.431, 0.914]], "relaxed_in": "r²SCAN", "starting_structure": "a calculated one from the Alexandria database"}, "values": {"band_gap_eV": 3.08, "gap_type": "direct", "valence_top_at": "Γ", "conduction_bottom_at": "Γ", "least_direct_gap_eV": 3.08, "band_gap_with_spin_orbit_eV": 3.03}, "ground_state": {"method": "r²SCAN", "program": "dft", "energy_above_hull_meV_per_atom": 4, "band_gap_eV": 1.8, "magnetic_order": "none"}, "notes_on_the_results": {"notes": ["The gap with spin–orbit coupling is HSE06's, less the 0.05 eV that the coupling takes from the gap in r²SCAN on this structure."]}, "run_times": {"this_property": ["HSE06 single point with band energies (16 atoms, 48 k-points, bands at 3 k-points): 28 s on 16 vCPUs (AMD EPYC).", "r²SCAN+SOC single point with band energies (16 atoms, 48 k-points, with a search for the band edges over many further k-points): 13 s on 16 vCPUs (AMD EPYC).", "Together these used 11 vCPU-minutes.", "Of these, the runs added for a study of the band edges with spin–orbit coupling (methods run: r²SCAN+SOC) used 3.5 vCPU-minutes.", "A calculation may also rest on runs that weren't added for it."]}}